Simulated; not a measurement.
{"reaction": "[Ce(H₂O)₉]⁴⁺ + C₂H₆O₇P₂²⁻ ⇌ [Ce(C₂H₆O₇P₂)(H₂O)₇]²⁺ + 2 H₂O", "what": "Binding of C₂H₆O₇P₂²⁻, to give Ce(IV) with 1 × 1-hydroxyethane-1,1-diphosphonate, at a net charge of +2", "ligand": {"name": "1-hydroxyethane-1,1-diphosphonate", "as_a_neutral_molecule": "C₂H₈O₇P₂", "SMILES_without_its_movable_protons,_and_with_its_donors_numbered": "[O-:1]P([O-:2])(=[O:3])C(C)([O-:7])P([O-:4])([O-:5])=[O:6]"}, "about": "An equilibrium in water at 25 °C and infinite dilution, of the sort that decides what wet etches, cleans and polishes dissolve and keep in solution. A complex here has one central atom, and is given in its lowest form found, with whatever number of bound waters that has. Ions and ligands are crossed to fill series, so many of these species would really precipitate, polymerise or react further, or form too slowly to be seen, and none of that is considered.", "series": ["Binding of C₂H₆O₇P₂²⁻, to give M(IV) with 1 × 1-hydroxyethane-1,1-diphosphonate, at a net charge of +2", "Binding of L, with a charge of −2, to give Ce(IV) with 1 × L, at a net charge of +2", "Binding of C₂H₆O₇P₂²⁻, to give Ce(IV) with n × 1-hydroxyethane-1,1-diphosphonate, at a net charge of +4 − 2n"], "method": {"solvent": "There are two models of the water, both inside a continuum. The fuller one gives each solute 12 explicit outer waters, beyond any that are bound to its centre. The other has no outer waters. The continuum has no hydrogen bonds, and hydrates small or highly charged ions too weakly, so without outer waters a reaction that neutralises charge is often too favourable by many powers of ten.", "structures": "The learned potential OrbMol-v2, with a cheap continuum and corrections from DFT, searched the number of bound waters, the donors, the protons' places, the shape and the conformation. The lowest forms were then relaxed in B3LYP-D4 by PySCF, in C-PCM water with SMD's radii, with def2-SVP on H to F, def2-TZVP on heavier atoms (less the main groups' f functions), and diffuse functions on N, chalcogens and halogens. They were ranked by their free energy in ωB97M-V, the main method, less 8 kJ/mol for each bound water, which is our estimate of its gain from outer waters. The lowest was given outer waters, as were any close second and any likely form with one or two more bound waters, which may last only among outer ones. The lowest of those was then taken, by that method and the potential's vibrations, or by DFT's own where those were in doubt. It's used in every method. The model with no outer waters uses the form from which that cluster was begun, which needn't be its own lowest. Except under its clusters, a species is described below as it is with no outer waters.", "outer_waters": "The learned potential searched about 250 arrangements of the outer waters on that form, and B3LYP-D4 relaxed the whole of the likeliest cluster in which the solute keeps its protons and ligands. Its vibrations are from one-sided differences of DFT's forces, less the potential's estimate of their anharmonic error. A solute X has the chemical potential of X(H₂O)₁₂, less that of (H₂O)₁₂ at a twelfth of the liquid's concentration. One minimum so stands for the liquid's many arrangements. Bound waters may come off as it relaxes, which leaves more than 12 outer ones, and those further ones are subtracted at water's own chemical potential. The solute's conformation isn't searched again among the waters, so it may keep an inner hydrogen bond that they would really open. A free ligand, or an ion with only water's ligands, usually has the mean of two or three independent searches. Any CCSD(T) value with outer waters is ωB97M-V's, plus what CCSD(T) changes in the reaction without them, in which each proton is for this counted as H₃O⁺ less H₂O. There is none if a species has another form among the waters.", "free_energies": "All methods share the terms for nuclear motion: a rigid rotor with B3LYP-D4's unscaled harmonic vibrations, from differences of its forces, with Grimme's free-rotor entropy for modes under about 100 cm⁻¹. Small imaginary wavenumbers, which waters' nearly free turns often give, count as real. The terms include the spin's multiplicity and the symmetry number, which for a complex and its clusters is that of its donors on the nearest ideal polyhedron, halved if it's chiral and its ligand isn't. A linear complex has the whole molecule's, if that is larger. Other forms, conformers and orbital degeneracy aren't counted. Solutes are at 1 mol/L, and water is the pure liquid.", "stand_ins": "So it searched again, with a closed-shell element standing in for the centre, for the outer waters of [Ce(H₂O)₉]⁴⁺, and for the forms and outer waters of [Ce(C₂H₆O₇P₂)(H₂O)₇]²⁺. DFT relaxed both results with the real element, and the second was taken if it was clearly lower or a new form.", "open_forms": "Where one of the free ligand's lowest forms was closed by a hydrogen bond from an acidic OH, its open conformers were searched too, and the lowest was also given outer waters, unless it lay far higher.", "further_searches": "DFT also relaxed a form of [Ce(C₂H₆O₇P₂)(H₂O)₇]²⁺ that was taken from a like ion or from a second search, and compared it with outer waters.", "energies": "Final energies are single points by PySCF, in the def2-TZVPD basis with density fitting, in SMD's continuum of water at 25 °C, with SMD18's radii for Br and I and at least 2 Å for each metal. Elements past Kr have def2's scalar-relativistic core potentials, and there is no other relativity, no spin–orbit coupling and no counterpoise correction. The second continuum is C-PCM, with 1.2 times the van der Waals radii (1.32 Å for H, and at least 2.4 Å for metals) and no surface tensions. The values in a vacuum are on the same structures. There most ions with two or more negative charges don't bind their last electrons, which only the basis holds in. Ce has def2-TZVP, with no diffuse functions.", "water": "With outer waters, a water molecule's chemical potential is the step from (H₂O)₁₂ to (H₂O)₁₃, by the means of about 16 searches of each. Without them, it's that of one molecule in the continuum, at 55.34 mol/L.", "properties": "Charges, spins and Wiberg's bond orders are of ωB97M-V's orbitals in SMD, in intrinsic atomic orbitals that are built on the free atoms' Hartree–Fock orbitals. The frontier levels are that calculation's too, where the lowest empty one is often a diffuse state, and the dipole is about the centre of mass.", "tests": "Of 464 species that were searched again with twice the starts, 13 came out over 14 kJ/mol lower with outer waters, which is 2.5 powers of ten in a constant, and 13 as much higher. The largest fall was 25 kJ/mol. Of 925 searches of outer waters on ions that had several, 1 ended over 25 kJ/mol above their middle one, or the lower of two. Such a stray is left out, but wouldn't be noticed in a complex with a ligand, which nearly always has only one. In 189 reactions with no outer waters, ωB97M-V/def2-QZVPPD was 2.9 kJ/mol from the main method on average (4.2% of their free energies' mean size). In 189 reactions with no outer waters, ωB97M-V by Psi4 was 0.9 kJ/mol from the main method on average (1.3% of their free energies' mean size).", "runs": "The runs below include those on rival forms, whose warnings needn't apply to the forms that are used."}, "results": [{"model": "with 12 outer waters", "equation": "[Ce(H₂O)₉]⁴⁺ + C₂H₆O₇P₂²⁻ ⇌ [Ce(C₂H₆O₇P₂)(H₂O)₇]²⁺ + 2 H₂O", "known_error": "Against 553 binding constants that were measured, or follow from measured constants, ωB97M-V's values with 12 outer waters were 2.5 powers of ten off on average (50% of their mean size), with a mean error of +1.8. The other methods' average misses were: PBE0-D3(BJ) 3.3, r²SCAN-D4 2.9, CCSD(T) 2.5 (on 131). Between like-charged cases that differ only in the ion or the ligand, the 2741 changes were off by 67% of their measured mean size, and 92% of the 1754 of a power of ten or more had the right sign. Within one oxidation state, the 2708 changes were off by 67% of their measured mean size, and 92% of the 1736 of a power of ten or more had the right sign. The check of ωB97M-V, whose marks were 2 powers of ten, 50% and 85%, was missed. For the 172 with a ligand that we class, like this one, as binding by two donors, the mean error was +2.3, with a standard deviation of 1.8. For the 5 with this ligand, the mean error was +2.5, with a standard deviation of 1.8. Too few have this case's charges or this ion to give an error for those.", "scatter": "Independent searches of one solute's outer waters scatter by about 6 kJ/mol, which here is a standard deviation of about 1.4 in the value.", "log₁₀ K of binding": {"ωB97M-V": 12.3, "PBE0-D3(BJ)": 15.1, "r²SCAN-D4": 13.8}, "agreement": "The 3 methods agree in sign, and span 2.8, or 23% of ωB97M-V's value. They share the structures and the model of the water, whose errors aren't in that spread."}, {"model": "with no outer waters", "equation": "[Ce(H₂O)₉]⁴⁺ + C₂H₆O₇P₂²⁻ ⇌ [Ce(C₂H₆O₇P₂)(H₂O)₇]²⁺ + 2 H₂O", "known_error": "Against 553 binding constants that were measured, or follow from measured constants, ωB97M-V's values with no outer waters were 9.3 powers of ten off on average (185% of their mean size), with a mean error of +9.3. The other methods' average misses were: PBE0-D3(BJ) 10.0, r²SCAN-D4 10.1, LC-ωPBE-D3(BJ) 10.4, CCSD(T) 9.1 (on 188). Between like-charged cases that differ only in the ion or the ligand, the 2741 changes were off by 121% of their measured mean size, and 93% of the 1754 of a power of ten or more had the right sign. Within one oxidation state, the 2708 changes were off by 120% of their measured mean size, and 93% of the 1736 of a power of ten or more had the right sign. The check of ωB97M-V, whose marks were 2 powers of ten, 50% and 85%, was missed. For the 172 with a ligand that we class, like this one, as binding by two donors, the mean error was +9.8, with a standard deviation of 4.6. For the 5 with this ligand, the mean error was +17.5, with a standard deviation of 4.3. Too few have this case's charges or this ion to give an error for those.", "log₁₀ K of binding": {"ωB97M-V": 28.3, "PBE0-D3(BJ)": 30.4, "r²SCAN-D4": 29.2, "LC-ωPBE-D3(BJ)": 30.2}, "agreement": "The 4 methods agree in sign, and span 2.1, or 7% of ωB97M-V's value. They share the structures and the model of the water, whose errors aren't in that spread.", "in_another_continuum": {"ωB97M-V in C-PCM": 48.8}}], "free_energy's_parts_kJ_per_mol": {"ωB97M-V energy in a vacuum": -3093.8, "ωB97M-V SMD solvation": 2931.3, "B3LYP-D4 nuclear motion, with spin and symmetry": 1.0, "total with no outer waters": -161.4, "ωB97M-V change to the model with outer waters": 91.2, "total with 12 outer waters": -70.3}, "species": [{"species": "[Ce(H₂O)₉]⁴⁺", "spin": "singlet", "coordination_number": 9, "shape": "tricapped trigonal prismatic", "bonds_to_the_centre": [{"donor": "H₂O", "B3LYP-D4_lengths_Å": [2.429, 2.435, 2.435, 2.436, 2.44, 2.449, 2.452, 2.456, 2.459], "ωB97M-V_bond_orders": [0.47, 0.47, 0.47, 0.47, 0.46, 0.46, 0.44, 0.44, 0.44]}], "ωB97M-V_charges_e": {"Ce": 1.57, "H₂O, on average": 0.27}, "most_positive_proton": {"on": "O", "ωB97M-V_charge_e": 0.445, "B3LYP-D4_bond_length_Å": 0.973}, "ωB97M-V_levels_eV": {"highest filled": -12.824, "lowest empty": -3.709}, "ωB97M-V_dipole_D": 1.84, "ωB97M-V_SMD_solvation_energy_kJ_per_mol": -3161.9, "B3LYP-D4_zero_point_energy_kJ_per_mol": 577.0, "symmetry_number": 6, "searched": {"relaxations by the learned potential": 264, "constitutions ranked by DFT": 10, "forms that DFT began to relax": 6}, "other_forms": [{"form": "[Ce(H₂O)₈]⁴⁺", "spin": "singlet", "shape": "square antiprismatic", "donors": {"H₂O": 8}, "free_energy_above_it_with_no_outer_waters_kJ_per_mol": {"ωB97M-V": 5.7, "PBE0-D3(BJ)": -0.1, "r²SCAN-D4": 8.8, "LC-ωPBE-D3(BJ)": -2.1}}], "forms_compared_with_outer_waters": {"about": "Each is from its own search, and as DFT left it. Their free energies are by ωB97M-V and the learned potential's vibrations, and are unsure by about 10 kJ/mol. ", "forms": [{"form": "[Ce(H₂O)₉]⁴⁺", "spin": "singlet", "shape": "tricapped trigonal prismatic", "donors": {"H₂O": 9}, "free_energy_kJ_per_mol": 0}, {"form": "[Ce(H₂O)₈]⁴⁺", "spin": "singlet", "shape": "square antiprismatic", "donors": {"H₂O": 8}, "free_energy_kJ_per_mol": 7}]}, "its_clusters_with_outer_waters": [{"hydrogen_bonds_given_to_the_outer_waters": 18, "hydrogen_bonds_taken_from_them": 1, "ωB97M-V_charge_on_them_e": 1.22, "B3LYP-D4_bonds_to_the_centre_Å": {"H₂O": [2.387, 2.39, 2.406, 2.432, 2.459, 2.478, 2.481, 2.488, 2.496]}, "ωB97M-V_chemical_potential_less_that_with_no_outer_waters_kJ_per_mol": -79.1}, {"hydrogen_bonds_given_to_the_outer_waters": 18, "hydrogen_bonds_taken_from_them": 1, "ωB97M-V_charge_on_them_e": 1.19, "B3LYP-D4_bonds_to_the_centre_Å": {"H₂O": [2.365, 2.428, 2.446, 2.448, 2.453, 2.468, 2.47, 2.48, 2.505]}, "ωB97M-V_chemical_potential_less_that_with_no_outer_waters_kJ_per_mol": -78.7}]}, {"species": "C₂H₆O₇P₂²⁻", "spin": "singlet", "the_ligands'_movable_protons_are_on": {"phosphoryl O": 2, "alcohol O": 1}, "most_positive_proton": {"on": "O", "ωB97M-V_charge_e": 0.421, "B3LYP-D4_bond_length_Å": 0.972}, "ωB97M-V_most_negative_donor's_charge_e": -1.14, "ωB97M-V_levels_eV": {"highest filled": -9.209, "lowest empty": 0.97}, "ωB97M-V_dipole_D": 12.96, "ωB97M-V_SMD_solvation_energy_kJ_per_mol": -886.7, "B3LYP-D4_zero_point_energy_kJ_per_mol": 276.3, "symmetry_number": 1, "searched": {"relaxations by the learned potential": 528, "constitutions ranked by DFT": 3, "forms that DFT began to relax": 5}, "other_forms": [{"form": "C₂H₆O₇P₂²⁻", "spin": "singlet", "the_ligands'_movable_protons_are_on": {"phosphoryl O": 2, "alcohol O": 1}, "conformation": "closed by a hydrogen bond from an acidic OH to another of its oxygens", "free_energy_above_it_with_no_outer_waters_kJ_per_mol": {"ωB97M-V": -16.5, "PBE0-D3(BJ)": -21.4, "r²SCAN-D4": -20.1, "LC-ωPBE-D3(BJ)": -18.7}}], "forms_compared_with_outer_waters": {"about": "Each is from its own search, and as DFT left it. Their free energies are by ωB97M-V and the learned potential's vibrations, and are unsure by about 10 kJ/mol. ", "forms": [{"form": "C₂H₆O₇P₂²⁻", "spin": "singlet", "the_ligands'_movable_protons_are_on": {"phosphoryl O": 2, "alcohol O": 1}, "free_energy_kJ_per_mol": 0}, {"form": "C₂H₆O₇P₂²⁻", "spin": "singlet", "the_ligands'_movable_protons_are_on": {"phosphoryl O": 2, "alcohol O": 1}, "conformation": "closed by a hydrogen bond from an acidic OH to another of its oxygens", "free_energy_kJ_per_mol": 5}]}, "its_clusters_with_outer_waters": [{"hydrogen_bonds_given_to_the_outer_waters": 3, "hydrogen_bonds_taken_from_them": 12, "ωB97M-V_charge_on_them_e": -0.51, "ωB97M-V_chemical_potential_less_that_with_no_outer_waters_kJ_per_mol": -48.8}, {"hydrogen_bonds_given_to_the_outer_waters": 3, "hydrogen_bonds_taken_from_them": 10, "ωB97M-V_charge_on_them_e": -0.44, "ωB97M-V_chemical_potential_less_that_with_no_outer_waters_kJ_per_mol": -50.6}, {"hydrogen_bonds_given_to_the_outer_waters": 2, "hydrogen_bonds_taken_from_them": 11, "ωB97M-V_charge_on_them_e": -0.51, "ωB97M-V_chemical_potential_less_that_with_no_outer_waters_kJ_per_mol": -40.6}]}, {"species": "[Ce(C₂H₆O₇P₂)(H₂O)₇]²⁺", "spin": "singlet", "coordination_number": 9, "shape": "tricapped trigonal prismatic", "bonds_to_the_centre": [{"donor": "phosphoryl O of C₂H₆O₇P₂", "B3LYP-D4_lengths_Å": [2.211, 2.24], "ωB97M-V_bond_orders": [0.84, 0.79]}, {"donor": "H₂O", "B3LYP-D4_lengths_Å": [2.495, 2.496, 2.511, 2.52, 2.527, 2.537, 2.556], "ωB97M-V_bond_orders": [0.41, 0.4, 0.38, 0.37, 0.38, 0.36, 0.34]}], "ωB97M-V_charges_e": {"Ce": 1.42, "C₂H₆O₇P₂": -0.84, "H₂O, on average": 0.2}, "the_ligands'_movable_protons_are_on": {"phosphoryl O": 2, "alcohol O": 1}, "most_positive_proton": {"on": "O", "ωB97M-V_charge_e": 0.443, "B3LYP-D4_bond_length_Å": 0.974}, "ωB97M-V_levels_eV": {"highest filled": -10.252, "lowest empty": -2.767}, "ωB97M-V_dipole_D": 31.36, "ωB97M-V_SMD_solvation_energy_kJ_per_mol": -1055.6, "B3LYP-D4_zero_point_energy_kJ_per_mol": 733.3, "symmetry_number": 1, "searched": {"relaxations by the learned potential": 1120, "constitutions ranked by DFT": 120, "forms that DFT began to relax": 26}, "other_forms": [{"form": "[Ce(C₂H₇O₇P₂)(OH)(H₂O)₆]²⁺", "spin": "singlet", "shape": "tricapped trigonal prismatic", "donors": {"phosphoryl O of C₂H₇O₇P₂": 2, "H₂O": 6, "OH": 1}, "the_ligands'_movable_protons_are_on": {"phosphoryl O": 3, "alcohol O": 1}, "free_energy_above_it_with_no_outer_waters_kJ_per_mol": {"ωB97M-V": 13.5, "PBE0-D3(BJ)": 13.2, "r²SCAN-D4": 16.4, "LC-ωPBE-D3(BJ)": 9.6}}, {"form": "[Ce(C₂H₇O₇P₂)(OH)(H₂O)₅]²⁺", "spin": "singlet", "shape": "square antiprismatic", "donors": {"phosphoryl O of C₂H₇O₇P₂": 2, "H₂O": 5, "OH": 1}, "the_ligands'_movable_protons_are_on": {"phosphoryl O": 3, "alcohol O": 1}, "free_energy_above_it_with_no_outer_waters_kJ_per_mol": {"ωB97M-V": 7.2, "PBE0-D3(BJ)": 1.7, "r²SCAN-D4": 12.9, "LC-ωPBE-D3(BJ)": -4.0}}, {"form": "[Ce(C₂H₆O₇P₂)(H₂O)₆]²⁺", "spin": "singlet", "shape": "square antiprismatic", "donors": {"phosphoryl O of C₂H₆O₇P₂": 2, "H₂O": 6}, "the_ligands'_movable_protons_are_on": {"phosphoryl O": 2, "alcohol O": 1}, "free_energy_above_it_with_no_outer_waters_kJ_per_mol": {"ωB97M-V": -11.8, "PBE0-D3(BJ)": -18.6, "r²SCAN-D4": -10.6, "LC-ωPBE-D3(BJ)": -19.3}}], "B3LYP-D4_harmonic_wavenumbers_cm⁻¹": "17 34 63 81 87 90 105 108 114 118 125 137 142 148 148 158 160 170 173 174 181 191 192 200 210 214 218 223 227 229 230 246 251 264 265 275 277 285 297 303 319 344 355 360 369 371 382 391 395 422 425 434 446 451 498 500 512 513 522 524 531 533 540 636 700 792 806 854 875 883 922 940 976 985 1002 1093 1106 1124 1186 1220 1317 1384 1433 1444 1540 1548 1550 1555 1560 1576 1629 3045 3131 3155 3364 3396 3727 3736 3737 3738 3739 3742 3744 3746 3784 3797 3821 3821 3822 3824 3831", "B3LYP-D4_atoms_Å": "Ce 0.000 0.000 0.000; O -1.225 1.836 -0.130; P -2.580 2.479 -0.499; O -2.969 3.458 0.704; O -2.631 3.233 -1.772; C -3.837 1.115 -0.408; C -5.193 1.583 -0.936; O -3.922 0.666 0.956; P -3.214 -0.345 -1.343; O -1.996 -0.854 -0.549; O -2.930 -0.008 -2.765; O -4.354 -1.450 -1.278; H -5.127 1.853 -1.998; H -5.532 2.465 -0.371; H -5.935 0.781 -0.817; O 0.494 -2.193 -1.217; O -1.491 -0.024 2.040; O 2.462 -0.550 -0.265; O 1.257 1.078 1.888; O -0.200 0.237 -2.476; O 1.384 1.910 -0.886; O 0.512 -1.846 1.599; H -2.806 3.108 1.598; H -4.481 1.275 1.467; H -4.569 -1.790 -0.391; H 0.114 -2.962 -0.761; H 0.100 -2.194 -2.105; H -2.403 0.222 1.749; H -1.242 0.636 2.706; H 2.587 -1.490 -0.477; H 3.011 -0.369 0.515; H 1.116 2.036 1.973; H 1.109 0.708 2.774; H 0.152 1.094 -2.766; H -1.140 0.199 -2.785; H 2.321 1.947 -0.635; H 1.009 2.781 -0.676; H 1.445 -2.084 1.729; H 0.133 -1.715 2.484", "forms_compared_with_outer_waters": {"about": "Each is from its own search, and as DFT left it. Their free energies are by ωB97M-V and B3LYP-D4's vibrations, since the learned potential's were in doubt here.", "forms": [{"form": "[Ce(C₂H₆O₇P₂)(H₂O)₇]²⁺", "spin": "singlet", "shape": "tricapped trigonal prismatic", "donors": {"phosphoryl O of C₂H₆O₇P₂": 2, "H₂O": 7}, "the_ligands'_movable_protons_are_on": {"phosphoryl O": 2, "alcohol O": 1}, "free_energy_kJ_per_mol": 0}, {"form": "[Ce(C₂H₆O₇P₂)(H₂O)₆]²⁺", "spin": "singlet", "shape": "square antiprismatic", "donors": {"phosphoryl O of C₂H₆O₇P₂": 2, "H₂O": 6}, "the_ligands'_movable_protons_are_on": {"phosphoryl O": 2, "alcohol O": 1}, "free_energy_kJ_per_mol": 3}, {"form": "[Ce(C₂H₇O₇P₂)(OH)(H₂O)₆]²⁺", "spin": "singlet", "shape": "tricapped trigonal prismatic", "donors": {"phosphoryl O of C₂H₇O₇P₂": 2, "H₂O": 6, "OH": 1}, "the_ligands'_movable_protons_are_on": {"phosphoryl O": 3, "alcohol O": 1}, "free_energy_kJ_per_mol": 28}]}, "its_clusters_with_outer_waters": [{"hydrogen_bonds_given_to_the_outer_waters": 13, "hydrogen_bonds_taken_from_them": 6, "ωB97M-V_charge_on_them_e": 0.67, "B3LYP-D4_bonds_to_the_centre_Å": {"phosphoryl O of C₂H₆O₇P₂": [2.206, 2.212], "H₂O": [2.479, 2.495, 2.524, 2.55, 2.567, 2.582, 2.589]}, "ωB97M-V_chemical_potential_less_that_with_no_outer_waters_kJ_per_mol": -52.5}], "the_first_cluster's_B3LYP-D4_atoms_Å": "Ce 0.000 0.000 0.000; O -1.086 1.896 -0.300; P -2.375 2.627 -0.720; O -2.757 3.604 0.466; O -2.248 3.393 -1.998; C -3.734 1.361 -0.732; C -4.988 1.906 -1.418; O -3.981 0.981 0.627; P -3.165 -0.207 -1.521; O -1.994 -0.708 -0.643; O -2.798 0.006 -2.953; O -4.343 -1.230 -1.342; H -4.796 2.100 -2.481; H -5.307 2.845 -0.944; H -5.805 1.175 -1.331; O 0.391 -2.260 -1.115; O -1.703 0.341 1.911; O 2.461 -0.782 0.189; O 1.165 0.984 1.954; O -0.025 0.131 -2.520; O 1.592 1.848 -0.801; O 0.042 -1.817 1.710; H -2.315 3.393 1.349; H -4.487 1.691 1.109; H -4.283 -1.818 -0.495; H -0.286 -2.894 -0.778; H 0.214 -2.158 -2.063; H -2.562 0.556 1.461; H -1.485 1.174 2.383; H 2.521 -1.727 0.470; H 2.778 -0.269 0.952; H 1.081 1.960 1.940; H 0.837 0.639 2.822; H 0.151 1.056 -2.834; H -0.944 -0.039 -2.832; H 2.500 1.566 -1.079; H 1.682 2.538 -0.115; H 0.839 -2.395 1.635; H 0.066 -1.430 2.623; O 3.859 0.680 -1.707; H 4.734 0.954 -1.393; H 3.592 -0.056 -1.117; O 2.303 -3.295 1.236; H 2.923 -3.563 1.933; H 2.202 -4.070 0.661; O -1.406 3.031 2.644; H -1.622 3.498 3.465; H -0.530 3.376 2.348; O -0.102 5.193 -0.738; H -0.791 4.745 -1.265; H 0.606 5.379 -1.374; O -1.499 -3.695 0.326; H -1.113 -3.143 1.041; H -1.306 -4.612 0.574; O -2.066 -0.289 5.395; H -2.602 -0.779 4.733; H -2.454 0.599 5.422; O 0.950 3.726 1.339; H 0.542 4.247 0.598; H 1.589 4.324 1.755; O -4.098 -2.771 0.688; H -3.235 -3.211 0.500; H -3.927 -2.309 1.538; O 0.293 2.765 -3.129; H -0.604 3.035 -2.835; H 0.817 2.744 -2.302; O -3.057 -1.715 3.145; H -2.506 -2.504 3.267; H -2.464 -1.060 2.709; O 0.301 -0.465 4.063; H -0.533 -0.341 4.588; H 0.974 -0.766 4.693; O -5.328 2.908 1.940; H -4.746 3.661 1.744; H -5.302 2.817 2.905"}], "run_times": ["a search by a learned potential (OrbMol-v2, with a cheap continuum), with single points by B3LYP-D4 in C-PCM water in PySCF, 2 runs (3 to 31 atoms): 18 to 509 s each on 8 vCPUs (AMD EPYC).", "relaxation of the likeliest forms by B3LYP-D4 in C-PCM water, in PySCF, 3 runs (31 to 39 atoms): 306 to 4,505 s each on 16 vCPUs (AMD EPYC).", "a search by a learned potential (OrbMol-v2, with a cheap continuum), with single points and forces by B3LYP-D4 in C-PCM water in PySCF (31 atoms): 611 s on 8 vCPUs (AMD EPYC).", "relaxation of the likeliest forms by B3LYP-D4 in C-PCM water, in PySCF (3 atoms): 17 s on 4 vCPUs (AMD EPYC).", "vibrations by B3LYP-D4 in C-PCM water, in PySCF (3 atoms): 5 s on 4 vCPUs (AMD EPYC).", "def2-TZVPD single points in PySCF, in four functionals in SMD water, and in ωB97M-V also in C-PCM and a vacuum, 7 runs (3 to 25 atoms): 11 to 1,342 s each on 4 vCPUs (AMD EPYC).", "def2-TZVPD single points in PySCF, in four functionals in SMD water, and in ωB97M-V also in C-PCM and a vacuum, 3 runs (28 to 31 atoms): 669 to 953 s each on 8 vCPUs (AMD EPYC).", "vibrations by B3LYP-D4 in C-PCM water, in PySCF, 4 runs (17 to 28 atoms): 278 to 1,379 s each on 16 vCPUs (AMD EPYC).", "a search of outer waters by a learned potential (OrbMol-v2, with a cheap continuum), 13 runs (53 to 75 atoms): 618 to 2,550 s each on 32 vCPUs (AMD EPYC, Intel Xeon).", "relaxation with outer waters by B3LYP-D4 in C-PCM water, in PySCF, 9 runs (61 to 72 atoms): 1,048 to 4,620 s each on 32 vCPUs (AMD EPYC, Intel Xeon).", "a search of outer waters by a learned potential (OrbMol-v2, with a cheap continuum), with a closed-shell stand-in for the centre, 7 runs (61 to 75 atoms): 1,114 to 2,964 s each on 32 vCPUs (AMD EPYC, Intel Xeon).", "relaxation with outer waters in PySCF, with no result as it ran out of memory: 476 s on 16 vCPUs (AMD EPYC).", "relaxation with outer waters by B3LYP-D4 in C-PCM water, in PySCF, 5 runs (64 to 75 atoms): 1,196 to 6,436 s each on 60 vCPUs (AMD EPYC, Intel Xeon).", "def2-TZVPD single points in PySCF, in three functionals in SMD water, 10 runs (53 to 64 atoms): 619 to 2,083 s each on 32 vCPUs (AMD EPYC, Intel Xeon).", "vibrations with outer waters by B3LYP-D4 in C-PCM water, in PySCF, 36 runs (53 to 75 atoms): 1,894 to 8,637 s each on 32 vCPUs (AMD EPYC, Intel Xeon).", "a search by a learned potential (OrbMol-v2, with a cheap continuum), with single points by B3LYP-D4 in C-PCM water in PySCF, 2 runs (17 to 42 atoms): 123 to 2,842 s each on 16 vCPUs (AMD EPYC).", "relaxation of the likeliest forms by B3LYP-D4 in C-PCM water, in PySCF, 2 runs (17 atoms): 205 to 216 s each on 8 vCPUs (AMD EPYC).", "a search by a learned potential (OrbMol-v2, with a cheap continuum), with single points and forces by B3LYP-D4 in C-PCM water in PySCF, 3 runs (17 to 42 atoms): 117 to 3,558 s each on 16 vCPUs (AMD EPYC, Intel Xeon).", "relaxation with outer waters by B3LYP-D4 in C-PCM water, in PySCF, 6 runs (53 atoms): 677 to 1,436 s each on 16 vCPUs (AMD EPYC, Intel Xeon).", "relaxation of the likeliest forms by B3LYP-D4 in C-PCM water, in PySCF, 2 runs (42 atoms): 2,367 to 3,925 s each on 32 vCPUs (AMD EPYC).", "a search by a learned potential (OrbMol-v2, with a cheap continuum and a closed-shell stand-in for the centre), with single points and forces by B3LYP-D4 in C-PCM water in PySCF (42 atoms): 3,814 s on 16 vCPUs (AMD EPYC).", "def2-TZVPD single points in PySCF, in four functionals in SMD water, and in ωB97M-V also in C-PCM and a vacuum, 13 runs (33 to 42 atoms): 1,000 to 2,324 s each on 16 vCPUs (AMD EPYC, Intel Xeon).", "vibrations by B3LYP-D4 in C-PCM water, in PySCF, 8 runs (36 to 39 atoms): 1,449 to 3,923 s each on 32 vCPUs (AMD EPYC, Intel Xeon).", "relaxation with outer waters in PySCF, with no result as it ran out of memory, 4 runs: 278 to 459 s each on 32 vCPUs (AMD EPYC, Intel Xeon).", "def2-TZVPD single points in PySCF, in three functionals in SMD water, 3 runs (72 to 75 atoms): 1,879 to 2,664 s each on 60 vCPUs (AMD EPYC, Intel Xeon).", "vibrations with outer waters in PySCF, with no result as it passed its time limit: 10,804 s on 32 vCPUs (AMD EPYC).", "vibrations with outer waters by B3LYP-D4 in C-PCM water, in PySCF (72 atoms): 3,981 s on 60 vCPUs (Intel Xeon)."]}